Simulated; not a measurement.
{"formula": "Co4(C2O4)(PO4)2·2H2O", "space_group": "P2_1/c", "property": "relaxed structure and formation energy", "method": {"name": "r²SCAN+U+rVV10 (U = 2.3 eV on Co)", "program": "dft", "known_error": "On molecular and organic crystals with hydrogen in our tests, none with a Hubbard U, it put 14 formation energies 0.1 eV per atom below their measured enthalpies, and made volumes 5% too small, on average. Its competing phases and elements may have used any of our builds. Put on one zero, their energies agreed within 0.13 meV per atom in nine of ten, but about one magnetic run in fifty ended in another state."}, "notes": ["A learned potential took the relaxation's first steps, and DFT finished it. No distortion of lower symmetry was looked for, except any that an order of spins or orbitals brings, so the crystal may be unstable against one.", "The hull is built from a list of measured and predicted phases of these elements, in the same method. Most of those were relaxed by a learned potential and then loosely by DFT, which in a few left the potential's cell as it was.", "The energies of the metals with a U, and of O₂, F₂ and Cl₂, each have a shift that is fitted to measured formation enthalpies.", "A label such as Co1 counts that element's sites, in the structure's order.", "Our list of phases has no other structure of this formula, so none was compared.", "In our tests on oxides, the gap in r²SCAN with a U missed measured ones by 0.5 eV on average, and was about as often too wide as too narrow.", "r²SCAN+U+rVV10 can choose the wrong magnetic order, or give one to a crystal that really has none."], "caution": "Some of these results are doubtful; see the notes after them.", "structure": {"cell": {"a": 7.82, "b": 4.757, "c": 15.297, "beta": 115.85}, "sites": [["Co", "4e", 0.0678, 0.0322, 0.3604], ["Co", "4e", 0.3876, 0.5302, 0.3027], ["H", "4e", 0.1342, 0.7643, 0.0161], ["H", "4e", 0.2903, 0.5273, 0.035], ["C", "4e", 0.4322, 0.1239, 0.9926], ["P", "4e", 0.188, 0.5273, 0.6867], ["O", "4e", 0.0357, 0.6383, 0.5906], ["O", "4e", 0.1445, 0.6731, 0.7671], ["O", "4e", 0.1847, 0.2053, 0.6919], ["O", "4e", 0.211, 0.6684, 0.9879], ["O", "4e", 0.3316, 0.1996, 0.9058], ["O", "4e", 0.3879, 0.6404, 0.7092], ["O", "4e", 0.433, 0.2329, 0.0672]], "relaxed_in": "r²SCAN+U+rVV10 (U = 2.3 eV on Co)", "before_relaxation": {"source": "a calculated one from the Materials Project", "space_group": "P2_1/c", "cell": {"a": 7.978, "b": 4.832, "c": 15.545, "beta": 114.65}, "sites": [["Co", "4e", 0.059, 0.0304, 0.3604], ["Co", "4e", 0.3908, 0.539, 0.3047], ["H", "4e", 0.1315, 0.7458, 0.0217], ["H", "4e", 0.2819, 0.508, 0.0314], ["C", "4e", 0.4316, 0.1196, 0.9921], ["P", "4e", 0.1955, 0.5202, 0.693], ["O", "4e", 0.0486, 0.6353, 0.599], ["O", "4e", 0.1534, 0.6612, 0.7735], ["O", "4e", 0.1893, 0.1998, 0.6961], ["O", "4e", 0.1972, 0.6483, 0.9879], ["O", "4e", 0.3318, 0.1871, 0.9066], ["O", "4e", 0.3924, 0.6293, 0.7136], ["O", "4e", 0.4298, 0.2322, 0.0652]]}}, "values": {"formation_energy_eV_per_atom": -1.611, "energy_above_hull_meV_per_atom": 36, "band_gap_eV": 3.19, "gap_is_direct": true, "least_direct_gap_eV": 3.19, "density_g_per_cm3": 3.57, "volume_Å3_per_atom": 9.85, "magnetic_order": "antiferromagnetic", "kind_of_order_is_decided_in_this_method": true, "net_moment_μB_per_formula_unit": 0.0, "dimensions_of_bonding": 3, "is_polar": false, "nearest_neighbours_Å": {"H–O": 0.98, "C–O": 1.25, "P–O": 1.53, "Co–O": 2.01}, "neighbours": {"Co1": "6 O at 2.02 to 2.39 Å [CoO₆ octahedron, uneven bonds, angles 67 to 104°]", "Co2": "6 O at 2.01 to 2.24 Å [CoO₆ octahedron, uneven bonds, angles 68 to 109°]", "H1 and H2": "1 O at 0.98 to 0.99 Å, facing 1 O at 1.70 to 1.72 Å (O–H···O 153 to 163°)", "C": "2 O at 1.25 and 1.27 Å (126° apart) and 1 C at 1.53 Å", "P": "4 O (2 at 1.53, 1 at 1.54 and 1 at 1.57 Å)", "O1": "1 P at 1.53 Å and 1 Co at 2.05 Å (P–O–Co 100°)", "O2": "1 P at 1.57 Å and 3 Co (1 at 2.02, 1 at 2.24 and 1 at 2.39 Å)", "O3 and O6": "1 P at 1.53 to 1.54 Å and 2 Co at 2.01 to 2.12 Å", "O4": "2 H at 0.98 and 0.99 Å (108° apart) and 1 Co at 2.02 Å", "O5": "1 C at 1.27 Å and 2 Co at 2.12 and 2.26 Å", "O7": "1 C at 1.25 Å and 1 Co at 2.10 Å (C–O–Co 114°)"}, "shortest_distances_of_other_pairs_Å": {"Co–Co": 3.34}, "lowest_mixture_of_other_formulas": [{"formula": "Co5(HPO4)2(PO4)2·4H2O", "space_group": "C2/c", "share_of_atoms": 0.375, "formation_energy_eV_per_atom": -1.704, "structure_is_from": "the Materials Project"}, {"formula": "CoCO3", "space_group": "R-3c", "share_of_atoms": 0.288, "formation_energy_eV_per_atom": -1.506, "structure_is_from": "the Materials Project"}, {"formula": "Co7(HPO4)4(PO4)2", "space_group": "P-1", "share_of_atoms": 0.197, "formation_energy_eV_per_atom": -1.942, "structure_is_from": "the Materials Project"}, {"formula": "Co3(PO4)2·4H2O", "space_group": "P2_1/c", "share_of_atoms": 0.12, "formation_energy_eV_per_atom": -1.589, "structure_is_by_analogy": true}, {"formula": "C", "share_of_atoms": 0.019}], "energy_above_that_mixture_meV_per_atom": 36}, "measured": ["Measured: volume 10.10 Å³/atom (293 K, diffraction)."], "notes_on_the_results": {"notes": ["Through its 6 O, each Co shares edges with 1 Co and 1 P, and corners with 4 Co (Co–O–Co 121 to 128°) and 2 P. Through its 4 O, P shares edges with 2 Co, and corners with 4 Co. That count leaves out C.", "The formation energy is relative to Co's fitted energy, H₂ molecules, graphite, black P (measured enthalpies usually start from red P or else from white P, which lies higher) and O₂'s fitted energy.", "The relaxed crystal is itself among the listed phases, one from the Materials Project, and the Materials Project or the COD lists a sample in its space group.", "Occupations of the d shells' natural orbitals, out of 1 for each spin, with U = 2.3 eV on Co: Co1, majority 1.00 × 4, 0.99 and minority 1.00, 0.99, 0.11, 0.09, 0.04; Co2, majority 1.00 × 4, 0.99 and minority 1.00, 0.99, 0.10 × 2, 0.04.", "The electrons with a U may settle in several states, and this is the lowest that a search found in this cell.", "The band gap is direct, at the zone-boundary point k = (0.5, 0.5, 0). The valence bands are as high at a point near k = (0.41, 0.49, −0.31), to within 0.01 eV. Here k is in the reciprocal axes of the conventional cell."]}, "run_times": {"relaxation_and_ground_state": ["The learned potential PET-OMat, first guess at the structure, which DFT may not use (52 atoms): 22 s on 4 vCPUs (AMD EPYC).", "r²SCAN+U+rVV10 single point, 63 runs: from 14 s (52 atoms, 24 k-points, light settings) to 6.8 min (52 atoms, 80 k-points, spin-polarised) on 16 vCPUs, summing to 73 min.", "r²SCAN+U+rVV10 search for the lowest filling of the orbitals, 2 runs (52 atoms, 6 k-points, spin-polarised, light settings): 2.5 to 14 min each on 16 vCPUs (Intel Xeon).", "r²SCAN+U+rVV10 relaxation (52 atoms, 18 k-points, spin-polarised, 9 steps): 48 s on 16 vCPUs (AMD EPYC).", "r²SCAN+U+rVV10 single point with band energies, 3 runs (52 atoms, 80 k-points, spin-polarised): from 1.8 min (bands at 97 k-points) to 8.4 min (bands at 42 k-points) on 16 vCPUs, summing to 14 min.", "Together these used 28 vCPU-hours."]}}